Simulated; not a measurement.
{"formula": "Sr3TeSe2", "space_group": "Immm", "property": "Seebeck coefficient against doping and temperature", "of": {"carriers": "electrons"}, "method": {"name": "Boltzmann equation at a constant relaxation time, on r²SCAN's bands with spin–orbit coupling and without rVV10", "program": "The DFT code and BoltzTraP2 26.3.1", "known_error": "In our only tests with gaps over 1 eV in r²SCAN, on three oxides and TiCoSb, whose gaps reach 2.2 eV, it fell short of all 14 measured coefficients, typically by a third."}, "notes": ["BoltzTraP2 interpolated the bands from 310 k-points that symmetry leaves distinct, and misses further points near the edges by about 1 meV.", "Each mass is that of one parabolic band with as many electrons and the same conductivity or Seebeck coefficient.", "The values without an axis are for grains of all orientations side by side.", "While one sign of carrier conducts, the coefficient depends on how the relaxation time changes with energy, and not on its length. The second set of values has scattering in proportion to the density of states, which in doped crystals missed measurements by more, nearly always falling short, and sometimes had the wrong sign.", "The highest power factor is sought among the dopings of 10¹⁷ to 10²¹ per cm³ that give the coefficient the carriers' own sign, and leave the Fermi level within 0.5 eV of the gap.", "Doping only moves the Fermi level in the static crystal's bands, which is crude at 10²¹ per cm³. Phonon drag and polarons are left out, and whether the crystal can be so doped or so heated isn't calculated.", "The remaining notes are on the crystal's structure and ground state.", "The gap in r²SCAN+rVV10 is typically 20 to 30% too narrow, by our tests.", "With spin–orbit coupling a gap in r²SCAN+rVV10 is usually too narrow, so it needn't be nearer the real one than the gap without."], "caution": "The crystal's structure or ground state is in some doubt; see the notes after the results.", "structure": {"cell": {"a": 4.504, "b": 6.409, "c": 13.557}, "sites": [["Sr", "2a", 0, 0, 0], ["Sr", "4i", 0, 0, 0.3231], ["Te", "2d", 0.5, 0, 0.5], ["Se", "4j", 0.5, 0, 0.1651]], "relaxed_in": "r²SCAN+rVV10", "starting_structure": "a calculated one from the Alexandria database"}, "values": {"net_doping_per_cm3": [1e+18, 1e+19, 1e+20, 1e+21], "seebeck_coefficient_microvolt_per_K": {"300 K": [-487, -292, -120, -29], "600 K": [-578, -381, -192, -58], "900 K": [-630, -432, -239, -84]}, "seebeck_coefficient_with_scattering_by_density_of_states_microvolt_per_K": {"300 K": [-427, -237, -84, -15], "600 K": [-526, -330, -149, -34], "900 K": [-581, -384, -195, -52]}, "seebeck_coefficient_by_axis_microvolt_per_K": {"a": {"300 K": [-492, -297, -123, -29], "600 K": [-583, -386, -196, -57], "900 K": [-634, -437, -243, -82]}, "b": {"300 K": [-479, -285, -118, -27], "600 K": [-576, -379, -192, -56], "900 K": [-630, -432, -240, -83]}, "c": {"300 K": [-491, -295, -120, -30], "600 K": [-575, -378, -187, -60], "900 K": [-626, -428, -235, -89]}}, "conductivity_over_relaxation_time_1e18_per_ohm_m_s": {"300 K": [0.072, 0.72, 7.1, 60], "600 K": [0.069, 0.69, 6.8, 60], "900 K": [0.067, 0.67, 6.6, 59]}, "conductivity_over_relaxation_time_by_axis_1e18_per_ohm_m_s": {"a": {"300 K": [0.069, 0.69, 7.0, 64], "600 K": [0.069, 0.69, 6.9, 64], "900 K": [0.068, 0.68, 6.7, 63]}, "b": {"300 K": [0.082, 0.81, 7.6, 66], "600 K": [0.076, 0.75, 7.3, 65], "900 K": [0.072, 0.72, 7.1, 65]}, "c": {"300 K": [0.066, 0.66, 6.6, 49], "600 K": [0.064, 0.64, 6.3, 50], "900 K": [0.06, 0.6, 5.9, 51]}}, "fermi_level_above_the_conduction_band_bottom_eV": {"300 K": [-0.08, -0.02, 0.08, 0.36], "600 K": [-0.22, -0.09, 0.05, 0.35], "900 K": [-0.37, -0.19, 0.0, 0.34]}, "conductivity_mass_in_electron_masses": {"300 K": [0.39, 0.39, 0.4, 0.47], "600 K": [0.41, 0.41, 0.41, 0.47], "900 K": [0.42, 0.42, 0.43, 0.47]}, "seebeck_mass_in_electron_masses": {"300 K": [0.95, 0.96, 0.97, 0.96], "600 K": [0.96, 0.96, 0.97, 0.98], "900 K": [0.96, 0.96, 0.96, 0.98]}, "highest_power_factor_over_relaxation_time_1e10_W_per_m_K2_s": {"300 K": 10, "600 K": 27, "900 K": 47}, "doping_at_that_power_factor_per_cm3": {"300 K": 9e+19, "600 K": 2e+20, "900 K": 4e+20}, "seebeck_coefficient_at_that_power_factor_microvolt_per_K": {"300 K": -130, "600 K": -142, "900 K": -142}, "gap_of_these_bands_eV": 2.14}, "ground_state": {"method": "r²SCAN+rVV10", "program": "dft", "energy_above_hull_meV_per_atom": 22, "magnetic_order": "none"}, "notes_on_the_results": {"notes": ["The bands have a gap of 2.14 eV, against a gap of 2.30 eV without spin–orbit coupling.", "Within 0.3 eV of their bottom, the conduction bands have minima at the zone-boundary point k = (0.5, 0, 0.5) (2 valleys) and at the zone-boundary point k = (0, 0, 1) (one valley, 0.02 eV higher). Here k is in the reciprocal axes of the conventional cell. Valleys with a barrier of under 15 meV between them count as one.", "The remaining notes are on the crystal's structure and ground state.", "Another structure of this formula, one from OQMD in space group P-3m1, lies 7 meV per atom below the crystal."]}, "run_times": {"this_property": ["r²SCAN single point, 2 runs (6 atoms): 6 s (48 k-points) and 11 s (192 k-points) on 4 vCPUs (AMD EPYC).", "r²SCAN single point with band energies, 3 runs (6 atoms, 48 k-points): from 7 s (bands at 10 k-points) to 10 s (bands at 32 k-points) on 4 vCPUs (AMD EPYC), summing to 25 s.", "r²SCAN+SOC single point with band energies, 3 runs (6 atoms, 48 k-points): from 20 s (bands at 42 k-points) to 27 s (bands at 133 k-points) on 16 vCPUs (Intel Xeon), summing to 73 s.", "BoltzTraP2, band interpolation and Boltzmann transport (6 atoms, 7 bands, 310 irreducible k-points): 3 s on 4 vCPUs (AMD EPYC).", "BoltzTraP2, band interpolation and search for valleys (6 atoms, 7 bands, 310 irreducible k-points): 2 s on 4 vCPUs (AMD EPYC).", "Together these used 23 vCPU-minutes."]}}